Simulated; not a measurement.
{"formula": "Ba3ThSe7", "space_group": "Imm2", "property": "relaxed structure and ground state", "method": {"name": "r²SCAN-L", "program": "VASP 6.6.1", "in_general": "The crystal is relaxed with density functional theory in VASP, a plane-wave PAW code, using r²SCAN-L, a meta-GGA functional that takes the density's Laplacian in place of the orbitals' kinetic energy, with spin. DFT starts from a learned potential's guess (PET-MAD or PET-OMat) where that lies near the starting structure, and from the starting structure too where the guess goes far. A few collinear magnetic orders are tried wherever a moment survives, and the relaxation keeps the starting symmetry unless such an order lowers it. All this is at 0 K, for perfectly ordered crystals, without zero-point energy, spin–orbit coupling, a Hubbard U or long-range dispersion forces. VASP gives the energies, forces and stresses, and our own optimiser moves the atoms and the cell, with the stress corrected for the finite cutoff. With moments it converges badly in VASP at these settings. In our tests on 16 small magnets a tenth of its runs failed, and only four crystals had a result after four or more hours on 16 CPUs. Four elements that it doesn't take here converged in it to energies that seem too low by over 0.1 eV per atom, and a compound could do the same.", "caveats": ["In our tests this functional took one or more elements, which it isn't run on, to energies that seem too low by over 0.1 eV per atom. A compound could do the same."]}, "notes": ["Thorium has no stable isotope, so this crystal is radioactive."], "structure": {"cell": {"a": 5.847, "b": 12.539, "c": 9.587}, "sites": [["Ba", "2a", 0, 0, 0], ["Ba", "4d", 0, 0.2608, 0.2918], ["Th", "2b", 0, 0.5, 0.9073], ["Se", "2a", 0, 0, 0.3479], ["Se", "4c", 0.2952, 0, 0.699], ["Se", "4d", 0, 0.2671, 0.9483], ["Se", "4d", 0, 0.4045, 0.6116]], "relaxed_in": "r²SCAN-L", "starting_structure": "a calculated one from the Materials Project", "before_relaxation": {"space_group": "Imm2", "cell": {"a": 5.867, "b": 12.618, "c": 9.625}, "sites": [["Ba", "2a", 0, 0, 0], ["Ba", "4d", 0, 0.2606, 0.2925], ["Th", "2b", 0, 0.5, 0.9085], ["Se", "2a", 0, 0, 0.35], ["Se", "4c", 0.2969, 0, 0.6985], ["Se", "4d", 0, 0.268, 0.9487], ["Se", "4d", 0, 0.4057, 0.614]]}}, "values": {"volume_Å3_per_atom": 31.95, "density_g_per_cm3": 5.65, "formation_energy_eV_per_atom": -1.847, "band_gap_eV": 1.08, "least_direct_gap_eV": 1.09, "magnetic_order": "none"}, "notes_on_the_results": {"notes": ["Relaxed Ba₃ThSe₇: space group Imm2, 11 atoms in the primitive cell, 31.95 Å³ per atom, 5.65 g/cm³", "Neighbours: Ba1 has 9 Se at 3.33 to 3.39 Å. Ba2 has 9 Se at 3.29 to 3.98 Å. Th has 8 Se at 2.95 to 3.08 Å. Se1 has 2 Th at 2.98 Å (158° apart) and 3 Ba (2 at 3.31 and 1 at 3.33 Å). Se2 has 1 Se at 2.40 Å, 1 Th at 3.04 Å and 3 Ba (2 at 3.35 and 1 at 3.36 Å). Se3 has 1 Th at 2.95 Å and 4 Ba (1 at 3.29, 2 at 3.30 and 1 at 3.39 Å). Se4 has 1 Se at 2.40 Å, 1 Th at 3.08 Å and 5 Ba (2 at 3.34, 1 at 3.56 and 2 at 3.98 Å).", "Formation energy: −1.847 eV per atom, from bcc Ba (space group Im-3m), fcc Th (space group Fm-3m) and trigonal Se (space group P3_121).", "Magnetism: no moments survive from a start with parallel spins.", "Band gap (r²SCAN-L): 1.08 eV, indirect, from a point near k = (0.51, 0, 0) to the zone-boundary point k = (0.5, 0.5, 0). At their nearest, the two edges' k-points lie 0.25 Å⁻¹ apart. The least direct gap is 1.09 eV, at a point near k = (0.5, 0, 0). Here k is in the reciprocal axes of the conventional cell."]}, "run_times": {"this_calculation": ["VASP, r²SCAN-L single point, 2 runs (11 atoms): 4.5 min (24 k-points, spin-polarised, light settings) and 6.4 min (72 k-points) on 4 vCPUs (Intel Xeon).", "The learned potential PET-OMat, finite-difference Hessian to precondition DFT's relaxation (11 atoms): 11 s on 4 vCPUs (Intel Xeon).", "VASP, r²SCAN-L relaxation (11 atoms, 24 k-points, 3 steps): 4.8 min on 16 vCPUs (AMD EPYC).", "VASP, r²SCAN-L single point with band energies (11 atoms, 32 k-points, bands at 85 k-points): 4.2 min on 16 vCPUs (Intel Xeon).", "Together these used 3.2 vCPU-hours."]}}